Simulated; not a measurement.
{"formula": "Zr6IrZn", "space_group": "R-3", "property": "electric field gradients and quadrupole couplings", "method": {"name": "r²SCAN", "program": "dft", "known_error": "These runs use's own PAW data, which differ from the ground state's."}, "notes": ["The gradients are for atoms at rest. Vzz is the tensor's principal value of largest size. A coupling is the size of eQVzz/h, for the isotope's tabulated quadrupole moment Q (Stone, IAEA, INDC(NDS)-0833, 2021).", "Spin–orbit coupling is left out, which can move the gradients at and beside Ir. In our tests it moved some heavy elements' by next to nothing, and Bi's in Bi₂Se₃ by over half."], "caution": "Some of these results are doubtful; see the notes after them.", "values": {"sites": {"Zr": {"Vzz_1e21_V_per_m2": 12.3, "asymmetry": 0.67, "isotope": "91Zr", "quadrupole_coupling_size_MHz": 52.4, "highest_NQR_line_MHz": 14.7}, "Ir": {"Vzz_1e21_V_per_m2": 5.07, "asymmetry": 0.0, "Vzz_axis": "along c", "isotope": "191Ir", "quadrupole_coupling_size_MHz": 100, "highest_NQR_line_MHz": 50.0}, "Zn": {"Vzz_1e21_V_per_m2": 0.16, "asymmetry": 0.0, "isotope": "67Zn", "quadrupole_coupling_size_MHz": 0.486, "highest_NQR_line_MHz": 0.146}}}, "structure": {"cell": {"a": 7.982, "c": 8.902}, "sites": [["Zr", "18f", 0.0072, 0.2406, 0.235], ["Ir", "3a", 0, 0, 0], ["Zn", "3b", 0, 0, 0.5]], "relaxed_in": "r²SCAN", "starting_structure": "a calculated one from the Alexandria database"}, "ground_state": {"method": "r²SCAN", "program": "dft", "energy_above_hull_meV_per_atom": 80, "magnetic_order": "none"}, "notes_on_the_results": {"notes": ["By Löwdin's projections in the DFT code, Ir's d orbitals hold 7.95 electrons, and dxy + dx²−y² − (dxz + dyz)/2 − dz² is +0.02, with z along the axis of Vzz. These counts move charge from anions to cations, so they compare only between sites with like neighbours, and to about 0.03 electron. A positive imbalance makes Vzz more positive, but uneven p orbitals, which aren't counted, often outweigh it.", "The gradient at Ir is less sure than the known error says.", "At Zr and Zn, a coarser mesh of k-points may change the gradient by up to a quarter, or by 0.04 × 10²¹ V/m² where it is small."]}, "run_times": {"this_property": ["r²SCAN single point with electric field gradients (8 atoms, 2,662 k-points): 99 s on 4 vCPUs (Intel Xeon).", "r²SCAN single point with electric field gradients on a coarser k-mesh as a check (8 atoms, 1,088 k-points): 85 s on 4 vCPUs (Intel Xeon).", "r²SCAN single point (8 atoms, 648 k-points): 24 s on 4 vCPUs (AMD EPYC).", "Together these used 14 vCPU-minutes."]}}